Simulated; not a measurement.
{"formula": "Hg2Ru2O7", "space_group": "Fd-3m", "property": "band gap and magnetic moments under pressure", "method": {"name": "r²SCAN, from cells of slightly less and more volume with the shape and atoms relaxed, at 0 K", "program": "dft", "known_error": "In our tests of r²SCAN on nine mostly stiff crystals without moments, the gap's dE/d ln V was on average 1.0 eV from the measured one and its dE/dP 7 meV per GPa, though a soft crystal's error per GPa can be many times that, and those tests say nothing of a magnet's slopes."}, "notes": ["The remaining notes are on the crystal's structure and ground state.", "The ground state's band edges weren't searched for again with spin–orbit coupling, so its gap with that may be too wide. The ground state's two gaps alone don't show whether spin–orbit coupling has inverted the bands.", "The magnetic orders were compared without spin–orbit coupling, which is strong on Ru, and can change which is lowest.", "r²SCAN can choose the wrong magnetic order, or give one to a crystal that really has none."], "caution": "Some of these results are doubtful; see the notes after them.", "structure": {"origin_choice": 2, "cell": {"a": 10.225}, "sites": [["Hg", "16c", 0, 0, 0], ["Ru", "16d", 0.5, 0.5, 0.5], ["O", "8a", 0.125, 0.125, 0.125], ["O", "48f", 0.4333, 0.125, 0.125]], "relaxed_in": "r²SCAN", "starting_structure": "a measured one from the Crystallography Open Database"}, "values": {"gap_slope_with_pressure_meV_per_GPa": -2.4, "gap_slope_with_log_volume_eV": 0.43, "least_direct_gap_slope_with_log_volume_eV": 0.43, "log_moment_slope_with_log_volume": 0.38, "hydrostatic_bulk_modulus_GPa": 182}, "ground_state": {"method": "r²SCAN", "program": "dft", "energy_above_hull_meV_per_atom": 0, "band_gap_eV": 0.08, "band_gap_with_spin_orbit_eV": 0.07, "magnetic_order": "antiferromagnetic"}, "notes_on_the_results": {"notes": ["With 1% less and more volume (steps of 0.01 in ln V), and the shape and atoms relaxed, in the same magnetic order, the pressure changes by +1.86 and −1.78 GPa, which is a bulk modulus of 182 GPa.", "The r²SCAN gap changes by −4 meV when squeezed and by +4 meV when stretched, so dE/d ln V is 0.43 eV and dE/dP is −2.4 meV per GPa.", "The gap stays direct, so the least direct gap has nearly the same slope.", "The integral of the spin density's size, which is 0.38 μB per atom, changes by −0.39% when squeezed and by +0.37% when stretched, so d ln m/d ln V is 0.38.", "A slope of under 1 eV in the volume is within the method's error, so even its sign is unsure.", "Spin–orbit coupling may invert the bands, and these values, which leave it out, could then be far off.", "The remaining notes are on the crystal's structure and ground state.", "In its magnetic order, a distortion shifts atoms by up to 0.05 Å, which is averaged out in the structure that is given.", "Without a U, the gap in r²SCAN of a compound with moments on an open d shell can be several times too narrow."]}, "run_times": {"this_property": ["r²SCAN relaxation in a fixed cell, 5 runs (44 atoms, 245 k-points, spin-polarised): from 62 s (1 step) to 3.0 min (6 steps) on 16 vCPUs (AMD EPYC), summing to 9.4 min.", "r²SCAN single point with band energies, 3 runs (44 atoms, 245 k-points, bands at 66 k-points, spin-polarised): 1.7 to 3.0 min each on 16 vCPUs, summing to 7.7 min.", "Together these used 4.6 vCPU-hours."]}}